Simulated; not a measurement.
{"formula": "FeCrO2Br2", "space_group": "Pmm2", "property": "orbital make-up of the electronic states", "method": {"name": "r²SCAN+U+rVV10 (U = 2.5 eV on Fe and 1 eV on Cr), with Löwdin's projections of the states", "program": "our DFT code", "known_error": "In our tests on eleven compounds of Cr to Ni, VASP's U, which acts on other orbitals than our DFT code's, gave the d states 1 to 9 points more of the valence edge, in one made the lowest empty state another band's, and moved the d states' centre up by up to 0.4 eV and the anion's p down by up to 0.6 in the five where those were compared, while another choice of orbitals often changes a share by 10 to 60% of itself."}, "notes": ["Our DFT code projects the states on free atoms' orbitals, made orthogonal by Löwdin's method, and our own script averages over energy, so counts and shares are approximate.", "A shell's centre is the mean energy of the middle 80% of its filled states, over all its element's atoms, and its marks are the means around their 10% and 90% points. Its count includes its share of the bonds, so a formally empty shell has one too.", "What a shell has below the lowest energy that is counted, as in the 2s bands of N, O and F, is left out, so its count can be short.", "Energies are from the valence-band top, and states are counted down to −12 eV. A shell may have gaps between its marks, so its centre is a mean and needn't be a level. Weight in a distant band can pull a mark far out, and the centre too.", "The U lowers the filled states of the shell that it acts on and raises the empty ones, so these figures depend on its size.", "The shares of the highest filled and the lowest empty state are means over any states that are degenerate with them. Those within 0.3 eV can differ, since a flatter band nearby can outweigh that state.", "The rest of the states lies in shells that aren't named, such as most elements' outer s, or in no orbital, as between the atoms. Most metals' empty p shells aren't projected on, so their neighbours' counts and shares take in part of that weight.", "These states are calculated without spin–orbit coupling, which would split Br 4p.", "The remaining notes are on the crystal's structure and ground state.", "In our tests on oxides, the gap in r²SCAN with a U missed measured ones by 0.5 eV on average, and was about as often too wide as too narrow.", "r²SCAN+U+rVV10 can choose the wrong magnetic order, or give one to a crystal that really has none."], "structure": {"cell": {"a": 3.342, "b": 3.839, "c": 8.292}, "sites": [["Fe", "1a", 0, 0, 0], ["Cr", "1d", 0.5, 0.5, 0.2043], ["O", "1b", 0, 0.5, 0.0593], ["O", "1c", 0.5, 0, 0.1507], ["Br", "1b", 0, 0.5, 0.4247], ["Br", "1c", 0.5, 0, 0.7726]], "relaxed_in": "r²SCAN+U+rVV10 (U = 2.5 eV on Fe and 1 eV on Cr)", "starting_structure": "a calculated one from the Open Quantum Materials Database"}, "values": {"filled_shells": {"Fe 3d": {"electrons_per_atom": 5.7, "centre_eV": -6.56, "lower_mark_eV": -7.7, "upper_mark_eV": -2.7}, "Cr 3d": {"electrons_per_atom": 4.2, "centre_eV": -2.64, "lower_mark_eV": -5.4, "upper_mark_eV": -0.8}, "O 2p": {"electrons_per_atom": 5.1, "centre_eV": -4.07, "lower_mark_eV": -6.6, "upper_mark_eV": -1.6}, "Br 4p": {"electrons_per_atom": 5.4, "centre_eV": -2.42, "lower_mark_eV": -4.4, "upper_mark_eV": -1.0}}, "shares_within_0.3_eV_of_the_valence_band_top_percent": {"Br 4p": 56, "Cr 3d": 27, "O 2p": 13, "Fe 3d": 2, "the rest": 1}, "shares_within_0.3_eV_of_the_conduction_band_bottom_percent": {"Fe 3d": 81, "Br 4p": 7, "Cr 3d": 5, "O 2p": 4, "the rest": 2}, "shares_of_the_highest_filled_state_percent": {"Br 4p": 46, "Cr 3d": 37, "O 2p": 16, "the rest": 1}, "shares_of_the_lowest_empty_state_percent": {"Fe 3d": 90, "O 2p": 5, "Cr 3d": 1, "Br 4p": 1, "the rest": 3}, "other_spins_edge_below_the_valence_band_top_eV": 0.26, "other_spins_edge_above_the_conduction_band_bottom_eV": 0.05, "top_and_bottom_have_opposite_spins": true}, "ground_state": {"method": "r²SCAN+U+rVV10", "program": "our DFT code", "energy_above_hull_meV_per_atom": 61, "magnetic_order": "ferrimagnetic"}, "run_times": {"this_property": ["Our DFT code, r²SCAN+U+rVV10 single point with density of states (24 atoms, 48 k-points, 504-point k-mesh for the density of states, spin-polarised): 6.1 min on 16 vCPUs (Intel Xeon)."]}}